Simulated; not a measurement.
{"formula": "LiScP2S6", "space_group": "P-31c", "property": "spin–orbit splittings at the band edges", "method": {"name": "r²SCAN with spin–orbit coupling", "program": "dft", "known_error": "In our tests on 11 semiconductors with no atom heavier than tellurium, r²SCAN's split-off energies were typically 5% under the measured ones (in Carrier and Wei, arXiv:cond-mat/0403409), while its gaps are usually too narrow, and its spin splittings have had only one test against measurement (Sakano et al., arXiv:1205.3005)."}, "notes": ["The bands, and so the gap, were made self-consistent with spin–orbit coupling, with no atom moved.", "The crystal has an inversion, which with time reversal keeps every level twofold, so no band's spins are split.", "Coordinates of k are in the reciprocal axes of the conventional cell.", "The remaining notes are on the crystal's structure and ground state.", "The gap in r²SCAN+rVV10 is typically 20 to 30% too narrow, by our tests."], "structure": {"cell": {"a": 6.107, "c": 12.87}, "sites": [["Li", "2c", "1/3", "2/3", 0.25], ["Sc", "2a", 0, 0, 0.25], ["P", "4f", "1/3", "2/3", 0.6651], ["S", "12i", 0.0183, 0.3403, 0.6236]], "relaxed_in": "r²SCAN+rVV10", "starting_structure": "a guess, made by putting other elements into another crystal's structure, and relaxing or resizing it with learned potentials"}, "values": {"r²SCAN_gap_without_the_coupling_eV": 2.35, "r²SCAN_gap_with_the_coupling_eV": 2.35, "valence_top_at": "M", "conduction_bottom_at": "near k = (0.33, 0.31, 0.12)", "valence_spin_splitting_meV": 0, "valence_spin_splitting_coefficient_α_eV_Å": 0, "conduction_spin_splitting_meV": 0, "conduction_spin_splitting_coefficient_α_eV_Å": 0}, "ground_state": {"method": "r²SCAN+rVV10", "program": "dft", "energy_above_hull_meV_per_atom": 0, "magnetic_order": "none"}, "notes_on_the_results": {"notes": ["Without the coupling, neither edge is a threefold level that lies clear of the other bands, so no split-off energy is given."]}, "run_times": {"this_property": ["r²SCAN single point, 2 runs (20 atoms): 16 s (32 k-points) and 26 s (108 k-points) on 4 vCPUs (Intel Xeon).", "r²SCAN single point with band energies, 3 runs (20 atoms, 32 k-points): from 7 s (bands at 39 k-points) to 10 s (bands at 53 k-points) on 16 vCPUs (AMD EPYC), summing to 25 s.", "r²SCAN+SOC single point with band energies (20 atoms, 32 k-points, with a search for the band edges over many further k-points): 9 s on 16 vCPUs (AMD EPYC).", "Together these used 12 vCPU-minutes."]}}